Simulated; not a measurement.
{"formula": "Tl2Mn2VSe4", "space_group": "C2/m", "property": "altermagnetism and spin splitting", "method": {"name": "r²SCAN", "program": "dft", "known_error": "Its classing of a given order agreed with a second analysis for all 137 antiferromagnets in our tests, so it is as sure as the calculated order and structure."}, "notes": ["In the calculated order, spins are opposed in all of the Mn–Mn pairs at 3.00 Å and in all of the Mn–V pairs at 3.28 Å. The real crystal's pattern can be another.", "The values leave out spin–orbit coupling.", "The remaining notes are on the crystal's structure and ground state.", "With spin–orbit coupling a gap in r²SCAN is usually too narrow, so it needn't be nearer the real one than the gap without.", "r²SCAN can choose the wrong magnetic order, or give one to a crystal that really has none."], "caution": "The crystal's structure or ground state is in some doubt; see the notes after the results.", "structure": {"cell": {"a": 14.696, "b": 4.008, "c": 7.805, "beta": 107.26}, "sites": [["Tl", "4i", 0.1251, 0, 0.5447], ["Mn", "4i", 0.3289, 0, 0.0295], ["V", "2a", 0, 0, 0], ["Se", "4i", 0.1949, 0, 0.174], ["Se", "4i", 0.4914, 0, 0.2284]], "relaxed_in": "r²SCAN", "starting_structure": "a calculated one from the Alexandria database"}, "values": {"is_altermagnet": false, "largest_spin_moment_within_a_sphere_μB": 4.01}, "ground_state": {"method": "r²SCAN", "program": "dft", "energy_above_hull_meV_per_atom": 16, "magnetic_order": "antiferromagnetic"}, "notes_on_the_results": {"notes": ["It isn't an altermagnet, since a translation takes one spin's atoms to the other's, which makes the two spins' bands the same at every k-point. None of the orders that were searched is one.", "The remaining notes are on the crystal's structure and ground state.", "The ground state's band edges weren't searched for again with spin–orbit coupling, so its gap with that may be too wide.", "Without a U, the gap in r²SCAN of a compound with moments on an open d shell can be several times too narrow."]}}